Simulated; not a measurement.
{"formula": "Pb3TeO4I2", "space_group": "Amm2", "property": "spin–orbit splittings at the band edges", "method": {"name": "r²SCAN with spin–orbit coupling", "program": "dft", "known_error": "In our tests on 11 semiconductors with no atom heavier than tellurium, r²SCAN's split-off energies were typically 5% under the measured ones (in Carrier and Wei, arXiv:cond-mat/0403409), while its gaps are usually too narrow, and its spin splittings have had only one test against measurement (Sakano et al., arXiv:1205.3005)."}, "notes": ["The bands, and so the gap, were made self-consistent with spin–orbit coupling, with no atom moved.", "Coordinates of k are in the reciprocal axes of the conventional cell.", "The remaining notes are on the crystal's structure and ground state.", "The gap in r²SCAN is typically 20 to 30% too narrow, by our tests.", "With spin–orbit coupling a gap in r²SCAN is usually too narrow, so it needn't be nearer the real one than the gap without."], "values": {"r²SCAN_gap_without_the_coupling_eV": 2.16, "r²SCAN_gap_with_the_coupling_eV": 1.72, "valence_top_at": "near k = (0.5, 0.5, 0)", "conduction_bottom_at": "near k = (0.01, 0.05, 0)", "valence_spin_splitting_meV": 3, "conduction_spin_splitting_meV": 150, "conduction_spin_splitting_coefficient_α_eV_Å": 1.4}, "structure": {"cell": {"a": 5.73, "b": 5.75, "c": 13.813}, "sites": [["Pb", "2a", 0, 0, 0], ["Pb", "2a", 0, 0, 0.3099], ["Pb", "2b", 0.5, 0, 0.5025], ["Te", "2b", 0.5, 0, 0.8463], ["I", "2a", 0, 0, 0.6542], ["I", "2b", 0.5, 0, 0.1651], ["O", "8f", 0.2712, 0.2274, 0.9036]], "relaxed_in": "r²SCAN", "starting_structure": "a calculated one, made by putting other elements into a structure from the Materials Project or the Crystallography Open Database and relaxing it with the learned potential PET-OMat"}, "ground_state": {"method": "r²SCAN", "program": "dft", "energy_above_hull_meV_per_atom": 0, "magnetic_order": "none"}, "notes_on_the_results": {"notes": ["Without the coupling, neither edge is a threefold level that lies clear of the other bands, so no split-off energy is given.", "Spins at the valence edge: the band's two branches lie 3.5 meV apart. The edge is a valley away from the k-points at which time reversal makes them meet, so it has no linear coefficient. Of such points the band comes nearest to the edge at the zone-boundary point k = (0.5, 0.5, 0.5), 1.6 meV lower, near which its branches part by 2αk, with α of 0.10 eV Å along [1 0 0], 0.07 roughly along [0 1 0], and next to nothing at right angles to both.", "Spins at the conduction edge: the band's two branches lie 146 meV apart. The edge lies 0.054 Å⁻¹ from Γ, where time reversal makes them meet, and 37 meV lower than the band there. Near Γ they part by 2αk, with a linear coefficient α of 1.41 eV Å along [0 1 0], 0.45 along [1 0 0], and next to nothing at right angles to both. The spins keep mostly to one axis, along [1 0 0]. Their component along it makes up 97% of their squared length, with each direction of k weighted by its splitting squared. But the spin–orbit field that splits the branches keeps less to one axis than the spins do, since they follow it more fully along some axes than along others. The field's share, which is the largest α² over the sum of α² along α's three principal axes, is 91%, and counts as the overall share. Rashba's pattern makes up 68% of the spins' squared length, with the same weights."]}, "run_times": {"this_property": ["r²SCAN+SOC single point with band energies (10 atoms, 36 k-points, with a search for the band edges over many further k-points): 32 s on 16 vCPUs (AMD EPYC)."]}}